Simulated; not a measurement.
{"formula": "Ca3Ga2O6", "space_group": "I4/mmm", "property": "band gap", "method": {"name": "HSE06, without phonons or spin–orbit coupling, but for the values that name the coupling", "program": "dft", "known_error": "In our tests on 31 oxides and halides of Zn, Cd, Ga, In, Ge, Sn or Sb, HSE06's gap was nearly always narrower than the measured one, by 0.55 eV on average."}, "notes": ["Coordinates of k are in the reciprocal axes of the conventional cell."], "structure": {"cell": {"a": 3.766, "c": 18.958}, "sites": [["Ca", "2a", 0, 0, 0], ["Ca", "4e", 0, 0, 0.1821], ["Ga", "4e", 0, 0, 0.3977], ["O", "4e", 0, 0, 0.2999], ["O", "8g", 0, 0.5, 0.0818]], "relaxed_in": "r²SCAN", "starting_structure": "a calculated one from the Open Quantum Materials Database"}, "values": {"band_gap_eV": 3.3, "gap_type": "indirect", "valence_top_at": "zone-boundary point k = (0.5, 0.5, 0)", "conduction_bottom_at": "Γ", "least_direct_gap_eV": 4.17, "least_direct_gap_at": "Γ", "band_gap_with_spin_orbit_eV": 3.3}, "ground_state": {"method": "r²SCAN", "program": "dft", "energy_above_hull_meV_per_atom": 68, "band_gap_eV": 2.24, "magnetic_order": "none"}, "notes_on_the_results": {"notes": ["Spin–orbit coupling doesn't change the gap in r²SCAN on this structure, and so is taken not to change HSE06's."]}, "run_times": {"this_property": ["HSE06 single point with band energies (11 atoms, 72 k-points, bands at 1 k-point): 9 s on 16 vCPUs (AMD EPYC).", "r²SCAN+SOC single point with band energies (11 atoms, 72 k-points, with a search for the band edges over many further k-points): 8 s on 16 vCPUs (AMD EPYC).", "Together these used 4.5 vCPU-minutes.", "Of these, the runs added for a study of the band edges with spin–orbit coupling (methods run: r²SCAN+SOC) used 2.1 vCPU-minutes.", "A calculation may also rest on runs that weren't added for it."]}}